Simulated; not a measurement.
{"formula": "LaAl2", "space_group": "Fd-3m", "property": "relaxed structure and ground state", "method": {"name": "PBE", "program": "dft", "in_general": "The crystal is relaxed with density functional theory in a plane-wave PAW code, using PBE, a GGA functional, with spin. DFT starts from a learned potential's guess (PET-MAD or PET-OMat) where that lies near the starting structure, and from the starting structure too where the guess goes far. A few collinear magnetic orders are tried wherever a moment survives, and the relaxation keeps the starting symmetry unless such an order lowers it. All this is at 0 K, for perfectly ordered crystals, without zero-point energy, spin–orbit coupling, a Hubbard U or long-range dispersion forces."}, "values": {"volume_Å3_per_atom": 22.55, "density_g_per_cm3": 4.73, "formation_energy_eV_per_atom": -0.495, "band_gap_eV": 0.0, "magnetic_order": "none"}, "structure": {"origin_choice": 2, "cell": {"a": 8.149}, "sites": [["La", "8a", 0.125, 0.125, 0.125], ["Al", "16d", 0.5, 0.5, 0.5]], "relaxed_in": "PBE", "starting_structure": "a calculated one from the Materials Project", "before_relaxation": {"space_group": "Fd-3m", "origin_choice": 2, "cell": {"a": 8.129}, "sites": [["La", "8a", 0.125, 0.125, 0.125], ["Al", "16d", 0.5, 0.5, 0.5]]}}, "notes_on_the_results": {"notes": ["Relaxed LaAl₂: space group Fd-3m, 6 atoms in the primitive cell, 22.55 Å³ per atom, 4.73 g/cm³", "Neighbours: La has 12 Al at 3.38 Å and 4 La at 3.53 Å. Al has 6 Al at 2.88 Å and 6 La at 3.38 Å [icosahedron].", "Formation energy: −0.495 eV per atom, from double hcp La (space group P6_3/mmc) and fcc Al (space group Fm-3m).", "Magnetism: no moments. No lower state came from starting with parallel or opposed spins.", "Band gap (PBE): none, so it is a metal. The density of states at the Fermi level, averaged over about 0.1 eV, is 0.69 per eV per atom."]}, "run_times": {"this_calculation": ["PBE single point, 14 runs: from 3 s (6 atoms, 6×6×6 k-mesh, light settings) to 15 s (12 atoms, 108 k-points, spin-polarised, light settings) on 4 vCPUs, summing to 1.7 min.", "PBE relaxation (6 atoms, 7×7×7 k-mesh, 4 steps): 4 s on 4 vCPUs (Intel Xeon).", "PBE single point with band energies (6 atoms, 7×7×7 k-mesh, bands at 72 k-points): 6 s on 4 vCPUs (Intel Xeon).", "Together these used 7.3 vCPU-minutes."]}}